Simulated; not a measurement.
{"reaction": "Si(NMe2)3(OH) → Si(NMe2)3 + OH", "what": "Loss of OH from tris(dimethylamino)(hydroxy)silane as a radical, in the gas", "ligands": {"NMe2": "dimethylamido", "OH": "hydroxo"}, "about": "Each species is calculated as one uncharged molecule in vacuum, in its lowest form found, whatever its form in a real solid, liquid or vapour. Molecules are chosen to fill series, and some have never been made.", "series": ["Loss of OH from M(NMe2)3(OH) as a radical, in the gas", "Loss of X from Si(NMe2)3X as a radical, in the gas", "Loss of OH from Si(OH)Z3 as a radical, in the gas", "Loss of OH from Si(OH)ₙ(NMe2)₄₋ₙ as a radical, in the gas"], "method": {"program": "The DFT code, in Gaussian basis sets, with all electrons and scalar relativity (X2C).", "structures": "Shapes, conformers and spins were searched with the learned potential OrbMol-v2. The lowest few of each spin were then relaxed in PBE0-D3(BJ), which also gave the harmonic vibrations. That used x2c-TZVPPall on C and H, and the energies' basis on other atoms.", "energies": "Single points on those structures, each with a search for lower electronic states, in x2c-TZVPPall (quadruple zeta from K on) with added diffuse functions, and with no counterpoise correction. Open shells are unrestricted, and so is a singlet where that lowers it. Each species has the spin that is lowest in ωB97M-V, which is the main method. ωB97M(2) is a double hybrid.", "CCSD(T)": "On restricted Hartree–Fock orbitals, in x2c-TZVPPall, plus MP2's change on going to x2c-QZVPPall with added diffuse functions. Hf to Hg instead have cc-pwCVTZ-PP and cc-pwCVQZ-PP, with core potentials. The valence is correlated, with any shells just under it, and the rest is frozen. It isn't extrapolated to a complete basis.", "thermal_terms": "An ideal gas at 1 bar, of rigid rotors with PBE0-D3(BJ)'s unscaled harmonic vibrations. The entropy of modes under about 100 cm⁻¹ is damped by Grimme's formula. Only one conformer counts, so entropies and free energies of floppy molecules are rough. All the methods share these terms, and the spin–orbit shift.", "charges_and_bond_orders": "Intrinsic charges and spin populations come from the DFT code's own form of intrinsic atomic orbitals, and bond orders are Wiberg–Mayer indices in similar orbitals.", "spin_orbit_coupling": "Only degenerate radicals' first-order lowering is counted, from their PBE0 orbitals, or for a free atom from the DFT code's built-in PBE atom."}, "check_against_measurements": "This reaction counts as unchecked, as the check had too few cases like it. On 36 measured main-group bond enthalpies (nearly all to H, halogens or alkyls, and none of them to Ga or In), ωB97M-V is off by a mean of 10 kJ/mol (3.1%), and passes the marks that were set beforehand.", "check_of_the_search": "Of 139 random reactions that were searched again, with 2.5 times the effort and other random starts, 0 of 263 species and 2 of 32 saddles came out over 4 kJ/mol lower. The largest fall in a barrier was 41 kJ/mol (13%). The reaction enthalpies moved by a mean of 0.1 kJ/mol (0.04%). That leaves out 1 whose repeat hadn't ended.", "products_less_reactants": {"enthalpy_at_298_K_kJ_per_mol": {"ωB97M-V": 565.2, "PBE0-D3(BJ)": 533.9, "r²SCAN-D4": 531.1, "ωB97M(2)": 561.8, "CCSD(T)": 559.7}, "agreement": "The 5 values agree on its sign. They span 34 kJ/mol, or 6% of ωB97M-V's.", "its_parts_kJ_per_mol": {"ωB97M-V electronic energy": 579.1, "spin–orbit shift": -0.8, "PBE0-D3(BJ) zero-point energy": -19.3, "heating to 298 K": 6.3}, "PBE0-D3(BJ)_entropy_at_298_K_J_per_mol_K": 170, "ωB97M-V_Gibbs_energy_at_1_bar_kJ_per_mol": {"298 K": 515, "500 K": 481, "700 K": 447}, "D3(BJ)_dispersion's_part_of_PBE0's_value_kJ_per_mol": 8.4}, "the_broken_bond_in_PBE0-D3(BJ)": {"ligand": "OH", "distances_Å": {"Si–O": 1.655}, "bond_order": 0.75, "relaxed_force_constant_N_per_m": 435, "ligand's_intrinsic_charge_e": -0.47, "ligand's_Bader_charge_e": -0.83, "electronic_energy_to_part_the_unrelaxed_fragments_kJ_per_mol": 552, "their_relaxation_afterwards_kJ_per_mol": {"the rest": -4, "the ligand": -1}}, "ceilings_on_the_rate": {"method": "A rough ceiling, as no path was searched: the equilibrium constant, times the rate at which the two products would rejoin if every collision of hard spheres 5 Å across did so, and at most kT/h. A barrier to rejoining, a change of spin or the need to line up makes the real rate lower, perhaps by powers of ten. It's the forward rate alone, in the high-pressure limit, so a small molecule at a reactor's pressure can be far slower, and a surface far faster. The rates aren't checked against measurements, and an error of 10 kJ/mol changes one 8-fold at 300 °C. The methods share their entropies, whose error can be tenfold too, and isn't in the spread.", "200 °C": {"log10_of_the_rate_per_s": {"ωB97M-V": -43.6, "PBE0-D3(BJ)": -40.1, "r²SCAN-D4": -39.8, "ωB97M(2)": -43.2, "CCSD(T)": -43.0}, "spread_across_methods_in_powers_of_ten": 3.8, "in_ωB97M-V": {"set_by": "the products' parting", "ΔH_kJ_per_mol": 565, "log10_of_the_prefactor_of_exp(−ΔH/RT)_per_s": 18.8}}, "300 °C": {"log10_of_the_rate_per_s": {"ωB97M-V": -32.7, "PBE0-D3(BJ)": -29.9, "r²SCAN-D4": -29.6, "ωB97M(2)": -32.4, "CCSD(T)": -32.2}, "spread_across_methods_in_powers_of_ten": 3.1, "in_ωB97M-V": {"set_by": "the products' parting", "ΔH_kJ_per_mol": 565, "log10_of_the_prefactor_of_exp(−ΔH/RT)_per_s": 18.8}}, "400 °C": {"log10_of_the_rate_per_s": {"ωB97M-V": -25.1, "PBE0-D3(BJ)": -22.7, "r²SCAN-D4": -22.5, "ωB97M(2)": -24.9, "CCSD(T)": -24.7}, "spread_across_methods_in_powers_of_ten": 2.6, "in_ωB97M-V": {"set_by": "the products' parting", "ΔH_kJ_per_mol": 565, "log10_of_the_prefactor_of_exp(−ΔH/RT)_per_s": 18.7}}}, "species": [{"species": "Si(NMe2)3(OH)", "name": "tris(dimethylamino)(hydroxy)silane", "formula": "C6H19N3OSi", "spin": "singlet", "starts_relaxed": {"by the learned potential": 32, "by DFT, until clearly higher": 2}, "in_PBE0-D3(BJ)": {"bonds_to_the_centre": [{"ligand": "NMe2", "count": 3, "distances_Å": {"Si–N": 1.712}, "bond_order": 0.82, "relaxed_force_constant_N_per_m": 428, "ligand's_intrinsic_charge_e": -0.37}, {"ligand": "OH", "count": 1, "distances_Å": {"Si–O": 1.655}, "bond_order": 0.75, "relaxed_force_constant_N_per_m": 435, "ligand's_intrinsic_charge_e": -0.47}], "angles_degrees": {"N–Si–N": [106, 112, 114], "N–Si–O": [103, 109, 114]}, "centre's_charge_e": {"intrinsic": 1.57, "Bader": 3.18}, "dipole_moment_D": 1.22, "highest_filled_level_eV": -5.99, "orbital_gap_eV": 5.7, "zero_point_energy_kJ_per_mol": 692.0, "entropy_at_298_K_J_per_mol_K": 524, "strongest_harmonic_infrared_bands_[cm⁻¹,km/mol]": [[853, 273], [1028, 422], [2972, 330], [2981, 272], [3015, 303]], "atoms_Å": "Si 0.000 0.000 0.000; C -0.014 -1.964 1.916; N -0.373 -0.615 1.554; C -0.716 0.203 2.687; H -0.842 -2.465 2.434; H 0.228 -2.546 1.027; H 0.856 -1.990 2.588; H -0.939 1.221 2.368; H 0.101 0.248 3.422; H -1.597 -0.193 3.209; C -0.575 2.556 -0.917; N -1.005 1.373 -0.218; C -2.427 1.328 0.008; H -1.030 2.639 -1.914; H 0.508 2.550 -1.041; H -0.846 3.462 -0.358; H -2.698 0.423 0.553; H -2.996 1.345 -0.933; H -2.762 2.188 0.603; C 2.335 0.350 -1.479; N 1.649 0.388 -0.214; C 2.390 1.050 0.827; H 1.742 -0.191 -2.214; H 3.302 -0.160 -1.382; H 2.538 1.359 -1.871; H 3.368 0.575 0.976; H 1.850 1.001 1.774; H 2.573 2.111 0.600; O -0.245 -1.196 -1.117; H -1.152 -1.335 -1.383"}}, {"species": "Si(NMe2)3", "name": "tris(dimethylamido)silicon", "formula": "C6H18N3Si", "spin": "doublet", "⟨S²⟩_in_ωB97M-V": 0.752, "starts_relaxed": {"by the learned potential": 32, "by DFT, until clearly higher": 1}, "in_PBE0-D3(BJ)": {"bonds_to_the_centre": [{"ligand": "NMe2", "count": 3, "distances_Å": {"Si–N": 1.728}, "bond_order": 0.89, "relaxed_force_constant_N_per_m": 370, "ligand's_intrinsic_charge_e": -0.33}], "angles_degrees": {"N–Si–N": [108, 110]}, "centre's_charge_e": {"intrinsic": 1.02, "Bader": 2.32}, "centre's_intrinsic_spin_population": 0.68, "dipole_moment_D": 0.96, "highest_filled_level_eV": -4.45, "orbital_gap_eV": 3.3, "zero_point_energy_kJ_per_mol": 650.1, "entropy_at_298_K_J_per_mol_K": 510, "strongest_harmonic_infrared_bands_[cm⁻¹,km/mol]": [[1016, 439], [1243, 182], [1325, 171], [2982, 630], [3016, 274]], "atoms_Å": "Si 0.000 0.000 0.000; C -2.294 -1.256 -1.024; N -1.234 -1.208 -0.052; C -1.082 -2.426 0.703; H -3.261 -1.434 -0.537; H -2.355 -0.309 -1.560; H -2.146 -2.060 -1.758; H -0.238 -2.343 1.391; H -0.901 -3.293 0.054; H -1.980 -2.638 1.297; C 0.064 0.941 -2.590; N -0.280 1.191 -1.214; C -0.769 2.521 -0.964; H -0.813 1.019 -3.247; H 0.477 -0.064 -2.700; H 0.816 1.653 -2.955; H -0.973 2.652 0.098; H -1.700 2.715 -1.516; H -0.042 3.284 -1.272; C 1.098 1.516 2.009; N -0.021 0.727 1.562; C -1.047 0.552 2.556; H 1.855 1.578 1.225; H 1.572 1.080 2.899; H 0.791 2.539 2.265; H -0.662 0.051 3.454; H -1.862 -0.047 2.151; H -1.459 1.520 2.874"}}, {"species": "OH", "name": "hydroxyl radical", "formula": "HO", "smiles": "[OH]", "spin": "doublet", "⟨S²⟩_in_ωB97M-V": 0.753}], "run_times": ["search over shapes, conformers and spins, with the learned potential OrbMol-v2, 3 runs (2 to 30 atoms): 14 to 121 s each on 4 vCPUs (AMD EPYC, Intel Xeon).", "PBE0-D3(BJ) relaxations and vibrations, in the DFT code, 2 runs (28 to 30 atoms): 81 to 95 s each on 16 vCPUs (AMD EPYC).", "single points in four functionals, with PBE0's charges and bond orders, in the DFT code, 2 runs (28 to 30 atoms): 55 to 73 s each on 16 vCPUs (AMD EPYC).", "PBE0-D3(BJ) relaxations and vibrations, in the DFT code (2 atoms): 5 s on 4 vCPUs (AMD EPYC).", "single points in four functionals, with PBE0's charges and bond orders, in the DFT code (2 atoms): 8 s on 4 vCPUs (AMD EPYC).", "CCSD(T) in a triple-zeta basis, and MP2 in a quadruple-zeta one, in the DFT code, 2 runs (28 to 30 atoms): 38 to 60 s each on one H200.", "CCSD(T) in a triple-zeta basis, and MP2 in a quadruple-zeta one, in the DFT code (2 atoms): 3 s on 4 vCPUs (AMD EPYC).", "PBE0-D3(BJ) single points of the two unrelaxed fragments, in the DFT code (28 atoms): 10 s on 8 vCPUs (AMD EPYC)."]}